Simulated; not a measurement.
{"formula": "RbLiMoO4", "space_group": "Cc", "property": "Bader charges", "method": {"name": "r²SCAN, with Bader's analysis of the density", "program": "our DFT code", "known_error": "In our tests on over 100 crystals, our DFT code's and VASP's mean charges of an element differed by 0.01 e in the median, and by about 0.3 e at most, in perchlorates, where our DFT code's match a calculation with all the electrons."}, "notes": ["A Bader charge is not an oxidation state: in a salt it's usually smaller, and in an alloy it also counts how the atoms share the space.", "Our own script averages the atoms' charges, and gives any maximum of the density on a bond between two like atoms of a non-metal or metalloid to those atoms.", "The remaining notes are on the crystal's structure and ground state.", "In a wide-gap oxide of Ti, V, Nb, Ta, Mo or W, the gap in r²SCAN is typically 0 to 15% below the measured edge of absorption, by our tests."], "values": {"mean_charges_e": {"Rb": 0.89, "Li": 0.9, "Mo": 2.7, "O": -1.12}, "mean_basin_volumes_Å3": {"Rb": 27.0, "Li": 3.0, "Mo": 11.6, "O": 19.7}}, "structure": {"cell": {"a": 9.717, "b": 5.668, "c": 10.034, "beta": 111.07}, "sites": [["Rb", "4a", 0, 0.2187, 0], ["Li", "4a", 0.1194, 0.2407, 0.3708], ["Mo", "4a", 0.2444, 0.2499, 0.7468], ["O", "4a", 0.1152, 0.0594, 0.7783], ["O", "4a", 0.2022, 0.4546, 0.2739], ["O", "4a", 0.236, 0.2118, 0.5693], ["O", "4a", 0.4243, 0.1851, 0.8661]], "relaxed_in": "r²SCAN", "starting_structure": "a calculated one from the Materials Project"}, "ground_state": {"method": "r²SCAN", "program": "our DFT code", "energy_above_hull_meV_per_atom": 0, "magnetic_order": "none"}, "notes_on_the_results": {"notes": ["The basins leave out 7% of the cell, where the density is under 0.001 electrons per bohr³."]}, "run_times": {"this_property": ["Our DFT code, r²SCAN single point with Bader charges (14 atoms, 160 k-points): 29 s on 4 vCPUs (AMD EPYC)."]}}